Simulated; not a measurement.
{"formula": "Ba2Mn3As2O2", "space_group": "I4/mmm", "property": "phonon spectrum", "method": {"name": "harmonic phonons by finite displacements in r²SCAN", "program": "The DFT code for the forces and phonopy 4.13 for the interpolation, with our own scripts for the force constants and sums", "known_error": "In our tests on crystals that r²SCAN makes magnetic metals, the highest optical frequency at Γ, without any longitudinal shift, was typically 4% from the measured one and at worst 19% (12 crystals), but it gave a stable ferromagnet (hcp Co) a large imaginary mode in two programs."}, "notes": ["The force constants are from frozen waves at 12 distinct wavevectors, on a superlattice that is at least 11 Å across.", "Its magnetic state has less symmetry than its space group, as has any distortion that comes with it, which can split modes, and where it makes two kinds of one named point, the softer is listed.", "The electrons are smeared by 0.15 eV, which weakens any anomaly that comes from the Fermi surface.", "The sums over the modes are given whether or not the crystal survives to each temperature, and leave out anharmonicity, thermal expansion, the electrons' part and the spins' part.", "The k-points can move a metal's low modes far: in our tests a denser mesh raised one by half in one metal, and made a large imaginary one real in another.", "An instability that the Fermi surface causes between the calculated wavevectors could be missed, as could a weak one to a uniform strain.", "The Debye temperature is that of a Debye spectrum with the same mean frequency, and can lie far from the usual one, which rests on the sound waves.", "Wavevectors q are in the reciprocal axes of the conventional cell.", "The remaining notes are on the crystal's structure and ground state.", "r²SCAN can give a metal moments that are too large, or that the real one lacks, and can choose the wrong order.", "r²SCAN's large moments on Mn made several metals' volumes over 5% too large in our tests."], "caution": "Some of these results are doubtful; see the notes after them.", "structure": {"cell": {"a": 4.213, "c": 19.961}, "sites": [["Ba", "4e", 0, 0, 0.411], ["Mn", "2a", 0, 0, 0], ["Mn", "4d", 0, 0.5, 0.25], ["As", "4e", 0, 0, 0.1766], ["O", "4c", 0, 0.5, 0]], "relaxed_in": "r²SCAN", "starting_structure": "a calculated one from the Materials Project"}, "values": {"has_imaginary_modes": false, "highest_frequency_cm-1": 436, "optical_frequencies_at_gamma_cm-1": [72, 79, 79, 82, 83, 120, 120, 131, 137, 159, 160, 162, 173, 210, 211, 214, 215, 218, 236, 279, 280, 326, 395, 397], "frequencies_at_zone_boundary_cm-1": {"q = (0, 0, 1)": [45, 45, 46, 46, 51, 62, 96, 97, 119, 119, 126, 143, 159, 160, 163, 169, 210, 211, 214, 215, 218, 243, 279, 280, 329, 395, 397], "q = (1/2, 0, 1/2)": [52, 81, 86, 89, 89, 98, 99, 101, 113, 123, 140, 158, 159, 171, 188, 189, 210, 210, 222, 223, 233, 252, 261, 312, 313, 365, 373], "q = (1/2, 1/2, 0)": [87, 97, 99, 105, 107, 108, 112, 113, 114, 114, 124, 137, 157, 157, 170, 170, 205, 205, 221, 228, 229, 231, 232, 258, 259, 413, 436]}, "dispersion_cm-1": {"(ζ, 0, 0)": {"ζ = 0": [0, 0, 0, 72, 79, 79, 82, 83, 120, 120, 131, 137, 159, 160, 162, 173, 210, 211, 214, 215, 218, 236, 279, 280, 326, 395, 397], "ζ = 1/2": [52, 82, 86, 89, 89, 98, 99, 101, 113, 123, 139, 158, 159, 171, 188, 189, 210, 210, 222, 223, 233, 252, 261, 312, 313, 365, 373], "ζ = 1": [45, 45, 46, 46, 51, 62, 96, 97, 119, 119, 126, 143, 159, 160, 163, 169, 210, 211, 214, 215, 218, 243, 279, 280, 329, 395, 397]}, "(ζ, ζ, 0)": {"ζ = 0": [0, 0, 0, 72, 79, 79, 82, 83, 120, 120, 131, 137, 159, 160, 162, 173, 210, 211, 214, 215, 218, 236, 279, 280, 326, 395, 397], "ζ = 1/4": [54, 65, 70, 96, 98, 99, 104, 106, 122, 125, 135, 137, 165, 165, 191, 197, 205, 209, 213, 220, 223, 232, 260, 284, 318, 352, 401], "ζ = 1/2": [87, 97, 99, 105, 107, 108, 112, 113, 114, 114, 124, 137, 157, 157, 170, 170, 205, 205, 221, 228, 229, 231, 232, 258, 259, 413, 436]}, "(0, 0, ζ)": {"ζ = 0": [0, 0, 0, 72, 79, 79, 82, 83, 120, 120, 131, 137, 159, 160, 162, 173, 210, 211, 214, 215, 218, 236, 279, 280, 326, 395, 397], "ζ = 1/2": [24, 24, 31, 65, 65, 70, 92, 92, 119, 120, 128, 140, 159, 160, 162, 171, 210, 211, 214, 215, 218, 240, 279, 280, 327, 395, 397], "ζ = 1": [45, 45, 46, 46, 51, 62, 96, 97, 119, 119, 126, 143, 159, 160, 163, 169, 210, 211, 214, 215, 218, 243, 279, 280, 329, 395, 397]}}, "density_of_states": {"bin_width_cm-1": 25, "percent_of_modes": [0, 2, 5, 14, 15, 7, 10, 6, 15, 9, 3, 4, 3, 0, 2, 4, 2, 0]}, "mean_frequency_cm-1": 179, "mean_frequency_by_element_cm-1": {"Ba": 102, "Mn": 174, "As": 152, "O": 292}, "debye_temperature_of_the_mean_frequency_K": 344, "widest_gap_cm-1": 10, "branch_groups": [{"branches": 25, "range_cm-1": [0, 334], "kinetic_energy_percent": {"Mn": 36, "As": 24, "Ba": 24, "O": 16}}, {"branches": 2, "range_cm-1": [344, 436], "kinetic_energy_percent": {"O": 96}}], "zero_point_energy_meV_per_atom": 33.4, "vibrational_free_energy_meV_per_atom": {"50 K": 33, "100 K": 29, "200 K": 11, "298 K": -18, "600 K": -150, "1000 K": -383}, "vibrational_entropy_J_per_K_mol_atoms": {"50 K": 3.3, "100 K": 10.9, "200 K": 23.8, "298 K": 32.7, "600 K": 49.5, "1000 K": 62.1}, "isochoric_heat_capacity_J_per_K_mol_atoms": {"50 K": 7.0, "100 K": 15.1, "200 K": 21.3, "298 K": 23.2, "600 K": 24.5, "1000 K": 24.8}, "isochoric_specific_heat_at_298_K_J_per_g_K": 0.336, "mean_on_site_force_constant_N_per_m": {"Ba": 94, "Mn": 110, "As": 115, "O": 87}, "rms_displacement_along_one_axis_at_298_K_Å": {"Ba": 0.087, "Mn": 0.094, "As": 0.088, "O": 0.099}, "rms_displacement_along_one_axis_at_0_K_Å": {"Ba": 0.037, "Mn": 0.046, "As": 0.042, "O": 0.064}, "rms_displacement_by_axis_at_298_K_Å": {"Ba": {"c": 0.087, "perpendicular to c": 0.087}, "Mn": {"c": 0.112, "perpendicular to c": 0.083}, "As": {"c": 0.095, "perpendicular to c": 0.084}, "O": {"c": 0.113, "perpendicular to c": 0.092}}}, "ground_state": {"method": "r²SCAN", "program": "dft", "energy_above_hull_meV_per_atom": 0, "magnetic_order": "antiferromagnetic"}, "notes_on_the_results": {"notes": ["The zone's boundary is listed only where a wave doubles the cell. The softest mode there has 71% of its kinetic energy on Ba and 16% on Mn, and moves the atoms mostly perpendicular to c.", "It's calculated as a metal, without LO–TO splitting, so if the real crystal has a gap, the top of each band of modes may be too low.", "The forces are those of its calculated antiferromagnetic order at 0 K.", "The dispersion's lines are in the reciprocal axes of the conventional cell, and run from Γ up to the wave that doubles the primitive cell. The moments make some equivalent directions unlike. Each line is only one of those, and its indices don't say which.", "The remaining notes are on the crystal's structure and ground state.", "In its magnetic order, a distortion shifts atoms by up to 0.01 Å, which is averaged out in the structure that is given."]}, "run_times": {"this_property": ["r²SCAN single point, 96 runs (spin-polarised): from 27 s (18 atoms, 256 k-points) to 7.5 min (72 atoms, 64 k-points) on 16 vCPUs, summing to 5.0 h.", "phonopy, phonon spectrum and thermal properties from given force constants (9 atoms): 3 s on 4 vCPUs (AMD EPYC).", "phonopy, phonon density of states from given force constants (9 atoms): 2 s on 4 vCPUs (AMD EPYC).", "phonopy, phonon dispersion from given force constants (9 atoms): 2 s on 4 vCPUs (AMD EPYC).", "Together these used 81 vCPU-hours."]}}